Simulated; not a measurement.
{"formula": "Ag2Zr(BO3)2", "space_group": "C2/m", "property": "band gap", "method": {"name": "HSE06, without phonons or spin–orbit coupling, but for the values that name the coupling", "program": "dft", "known_error": "In our tests on nine compounds of Cu with an early transition metal, HSE06 was usually too wide, by 0.3 eV on average, and in two such oxides of Ag it was within 0.25."}, "notes": ["HSE06's band edges were sought on its k-mesh, at points where the ground state's bands lie at or near their edges, and where its own levels pointed to a narrower gap. So a place that symmetry doesn't fix is usually taken from those bands, and is only rough.", "Coordinates of k are in the reciprocal axes of the conventional cell."], "values": {"band_gap_eV": 2.96, "gap_type": "indirect", "valence_top_at": "near k = (0.74, 0, −0.6)", "conduction_bottom_at": "Γ", "least_direct_gap_eV": 3.16, "least_direct_gap_at": "Γ", "band_gap_with_spin_orbit_eV": 2.93}, "structure": {"cell": {"a": 9.078, "b": 5.266, "c": 6.596, "beta": 124.36}, "sites": [["Ag", "4i", 0.1889, 0, 0.6348], ["Zr", "2a", 0, 0, 0], ["B", "4i", 0.4375, 0, 0.2256], ["O", "4i", 0.2744, 0, 0.1885], ["O", "8j", 0.0232, 0.2756, 0.2457]], "relaxed_in": "r²SCAN", "starting_structure": "a calculated one from the Alexandria database"}, "ground_state": {"method": "r²SCAN", "program": "dft", "energy_above_hull_meV_per_atom": 50, "band_gap_eV": 1.8, "magnetic_order": "none"}, "notes_on_the_results": {"notes": ["The gap with spin–orbit coupling is HSE06's, less the 0.03 eV that the coupling takes from the gap in r²SCAN on this structure."]}, "run_times": {"this_property": ["HSE06 single point with band energies (11 atoms, 75 k-points, bands at 6 k-points): 15 s on 16 vCPUs (AMD EPYC).", "r²SCAN+SOC single point with band energies (11 atoms, 75 k-points, with a search for the band edges over many further k-points): 9 s on 16 vCPUs (AMD EPYC).", "Together these used 6.4 vCPU-minutes.", "Of these, the runs added for a study of the band edges with spin–orbit coupling (methods run: r²SCAN+SOC) used 2.4 vCPU-minutes.", "A calculation may also rest on runs that weren't added for it."]}}